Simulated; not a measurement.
{"formula": "CoF2", "space_group": "P4_2/mnm", "property": "the elastic constants, and the bulk, shear and Young's moduli", "method": {"name": "small strains, starting from the crystal as relaxed in revPBE", "program": "our DFT code", "run_in": "revPBE", "as_run": ["Our DFT code strained the relaxed crystal, in revPBE."], "in_general": "The cell is strained slightly along each independent direction, its atoms are relaxed, and the elastic constants are read from the stresses, in the ground state's own method and magnetic order. The moduli are Hill's means for a dense polycrystal at 0 K. They say how a perfect crystal gives at first, and nothing of when it yields or breaks. Our DFT code, VASP or ABINIT gives the forces and stresses, and our own scripts fit the constants to them. Outside our DFT code they also relax the atoms, and they correct VASP's stress for its cutoff."}, "notes": ["Our DFT code strained the relaxed crystal, in revPBE."], "caution": "Some of these results are doubtful; see the notes after them.", "structure": {"cell": {"a": 4.809, "c": 3.24}, "sites": [["Co", "2a", 0, 0, 0], ["F", "4f", 0.3038, 0.3038, 0]], "relaxed_in": "revPBE", "starting_structure": "a measured one from the Crystallography Open Database"}, "values": {"bulk_modulus_in_GPa": 88, "shear_modulus_in_GPa": 23, "Young's_modulus_in_GPa": 62}, "notes_on_the_results": {"notes": ["Elastic constants in GPa (atoms relaxed under strains of about 1%, x along a and y in the plane of a and b): C₁₁ = 92.0, C₁₂ = 86.4, C₁₃ = 72.2, C₃₃ = 166, C₄₄ = 31.3, C₆₆ = 69.0.", "A polycrystal, by Hill's mean: bulk modulus 88.4 GPa, shear modulus 22.5 GPa, Young's modulus 62.2 GPa, Poisson's ratio 0.38. The crystal is so anisotropic that the mean is only a rough guide, since Reuss's and Voigt's bounds put the shear modulus between 10.8 and 34.2 GPa."]}, "run_times": {"this_calculation": ["Our DFT code, revPBE relaxation in a fixed cell for the elastic constants, 5 runs (6 atoms, 648 k-points, spin-polarised): from 5 s (1 step) to 49 s (3 steps) on 16 vCPUs (AMD EPYC), summing to 2.1 min."]}}